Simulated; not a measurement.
{"formula": "Ba2SrWO6", "space_group": "R-3", "property": "point defect", "of": {"defect": "V on W's site"}, "method": {"name": "DD-RSH-CAM supercell at one k-point, with the atoms held where r²SCAN left them after a search in PBEsol, and corrected for its size", "program": "VASP 6.6.1, with our DFT code for the band gap and the permittivities, and pydefect 0.10.1 for the correction", "known_error": "Only four levels of V to Ni in semiconductors were checked, which were 0.5 eV from measured ones on average and up to 1.2."}, "notes": ["Charges from +3 to −2 were calculated, in a supercell of 60 atoms whose images lie 10.4 Å apart. There, at one mean-value k-point, away from Γ, VASP relaxed 26 defect structures with PBEsol, and then, with r²SCAN, the best at each charge that the defect held. A relaxation stops, often at its first step in the second functional, once it is predicted to gain under 4 meV more in the first or 8 meV in the second, and that gain is counted. One that runs out of steps may have up to 50 meV left. The size correction (after Kumagai and Oba) uses a static permittivity of 21 to 43 by axis.", "VASP then ran DD-RSH-CAM on six of the defect's structures and on the perfect cell, with the atoms held. Those are the states that were stable in r²SCAN or might become so, with any other spin that lay lowest in PBEsol but that neither of the two could hold, and the hybrid hasn't tested any other charge. The valence-band top is the perfect cell's highest level, moved by r²SCAN's step from its k-point to the true top, and the gap of 5.7 eV is DD-RSH-CAM's by our DFT code. These values leave out spin–orbit coupling, which narrows the ground state's gap by 0.02 eV. DD-RSH-CAM's share of exact exchange falls from 100% at short range to 24% at long range, which is the inverse of the crystal's electronic permittivity, and is half way between at 0.3 Å. Where a band edge is made of d levels whose shell isn't full, DD-RSH-CAM's gap can be far too wide: by 1 to 3 eV in the monoxides from MnO to NiO (Liu et al., 2020, J. Phys.: Condens. Matter 32, 015502). In our tests it is 0.7 eV too wide in TiO₂, whose shell is empty, and in LiCoO₂, whose cobalt has no moment, it is 6.5 eV where HSE06 gives 4.2.", "The remaining notes are on the crystal's structure and ground state.", "In a wide-gap oxide of Ti, V, Nb, Ta, Mo or W, the gap in r²SCAN is typically 0 to 15% below the measured edge of absorption, by our tests."], "caution": "Some of these results are doubtful; see the notes after them.", "structure": {"cell": {"a": 6.125, "c": 14.634}, "sites": [["Ba", "6c", 0, 0, 0.2525], ["Sr", "3a", 0, 0, 0], ["W", "3b", 0, 0, 0.5], ["O", "18f", 0.0444, 0.4612, 0.2426]], "relaxed_in": "r²SCAN", "starting_structure": "a calculated one from the Materials Project"}, "values": {"stable_charges": null, "transition_levels": null}, "ground_state": {"method": "r²SCAN", "program": "our DFT code", "energy_above_hull_meV_per_atom": 0, "magnetic_order": "none"}, "notes_on_the_results": {"notes": ["Its levels in DD-RSH-CAM aren't settled, since not every run finished soundly.", "Counting from the valence-band top, the study from r²SCAN's energies, in HSE06's gap of 4.4 eV, has (+2/+1) at 0.75 eV; (+1/−1) at 1.59 eV; (−1/−2) at 3.76 eV. That puts (+2/+1) 3.69 eV, (+1/−1) 2.85 eV and (−1/−2) 0.67 eV below HSE06's conduction-band bottom.", "These further numbers aren't settled. By DD-RSH-CAM's own states, at +2, +1, 0, −1 and −2, (+2/+1) lies 1.69 eV above the valence-band top, (+1/−1) lies 2.66 eV above the valence-band top and (−1/−2) lies 2.42 eV below the conduction-band bottom.", "Another form of this crystal is 1 meV per atom lower, so this one may be unstable to a distortion that this supercell can't hold."]}, "run_times": {"this_property": ["Our DFT code, r²SCAN DFPT permittivity and Born charges with their ground state (10 atoms, 4×4×4 k-mesh, further k-points of its own for the field's response): 8 s on 16 vCPUs (AMD EPYC).", "Our DFT code, RPA@r²SCAN dielectric matrix at one q-point with its ground state (10 atoms, 4 k-points, 661 empty bands, 150 eV screening cutoff): 9 s on 16 vCPUs (AMD EPYC).", "Our DFT code, DD-RSH-CAM single point (10 atoms, 3×3×3 k-mesh): 16 s on 16 vCPUs (AMD EPYC).", "Our DFT code, DD-RSH-CAM's screened stand-in single point with band energies (10 atoms, 3×3×3 k-mesh, bands at 2 k-points): 30 s on 16 vCPUs (AMD EPYC).", "Our DFT code, r²SCAN single point (10 atoms, 4×4×4 k-mesh): 7 s on 4 vCPUs (AMD EPYC).", "Our DFT code, HSE06 single point with band energies (10 atoms, 3×3×3 k-mesh, bands at 2 k-points): 21 s on 16 vCPUs (AMD EPYC).", "Our DFT code, r²SCAN single point with band energies (10 atoms, 5×5×5 k-mesh, bands at 4 k-points): 6 s on 4 vCPUs (AMD EPYC).", "Our DFT code, r²SCAN DFPT Γ-point phonons, permittivity and Born charges with their ground state (10 atoms, 4×4×4 k-mesh, further k-points of its own for the field's response): 17 s on 16 vCPUs (AMD EPYC).", "pydefect, finite-size charge corrections, 32 runs: 2 to 5 s each on 4 vCPUs, summing to 81 s.", "Its runs, timed or not, include those on the perfect crystal, and the semilocal search for the defect's structures."]}}